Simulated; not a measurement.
{"formula": "C8H18O12U", "space_group": "P-1", "property": "refractive index and optical absorption", "method": {"name": "r²SCAN+rVV10 by independent particles, moved to HSE06's gap, without excitons, local fields, phonons or spin–orbit coupling", "program": "dft", "known_error": "In our tests on three crystals of molecules or rare-gas atoms the refractive index was 6 to 9% too high, partly because their relaxed cells are denser than the measured ones."}, "notes": ["With an empty 5f shell, the real absorption can begin far under HSE06's gap. UO₃'s begins about 1 eV under it (Wei et al., Chem. Sci. 16, 6744, 2025), and uranyl salts absorb from 2.5 eV (Skrodzki et al., Sci. Rep. 8, 11629, 2018), though our HSE06 gives UO₂F₂ a gap of 5.0 eV. If p, d or f levels of uranium form a band edge, spin–orbit coupling mixes them, which can brighten a weak or forbidden transition, though not one that parity forbids, and can shrink the spread between polarisations. r²SCAN+rVV10 misplaces the f levels of uranium, so the transitions from or to them are unreliable.", "The onsets rest on HSE06's gap, which is too narrow in such crystals, and leave out excitons, which lower a real edge and so take back much of that error, or reverse it. In our two tests, that gap lay 0.3 and 0.4 eV above the measured edge of absorption.", "Coordinates of k are in the reciprocal axes of the conventional cell.", "The remaining notes are on the crystal's structure and ground state.", "In a crystal of molecules, the gap in r²SCAN+rVV10 was typically 35 to 45% narrower than by G₀W₀ in our tests.", "With spin–orbit coupling a gap in r²SCAN+rVV10 is usually too narrow, so it needn't be nearer the real one than the gap without."], "caution": "Some of these results are doubtful; see the notes after them.", "values": {"refractive_index_at_long_wavelengths": 1.59, "electronic_permittivity": 2.52, "refractive_index_at_589_nm": 1.6, "refractive_index_at_589_nm_by_polarisation": {"at 40° from b": 1.56, "at 50° from b": 1.61, "at 13° from c": 1.64}, "birefringence_at_long_wavelengths": 0.078, "birefringence_at_589_nm": 0.081, "abbe_number": 54, "onset_of_direct_absorption_at_1_per_μm_eV": 4.6, "onset_above_band_gap_eV": 0.02, "onset_of_direct_absorption_at_10_per_μm_eV": 5.46, "direct_absorption_at_589_nm_per_μm": 0, "efficiency_of_an_ideal_solar_cell_0.5_μm_thick_by_direct_absorption_percent": 0.0}, "structure": {"cell": {"a": 6.859, "b": 7.479, "c": 7.948, "alpha": 92.88, "beta": 116, "gamma": 98.61}, "sites": [["U", "1a", 0, 0, 0], ["H", "2i", 0.0539, 0.4193, 0.7362], ["H", "2i", 0.1898, 0.5675, 0.6346], ["H", "2i", 0.1916, 0.2006, 0.5291], ["H", "2i", 0.2533, 0.4911, 0.2146], ["H", "2i", 0.3398, 0.5224, 0.8663], ["H", "2i", 0.344, 0.0285, 0.5433], ["H", "2i", 0.3588, 0.1421, 0.754], ["H", "2i", 0.4478, 0.2195, 0.2744], ["H", "2i", 0.5006, 0.139, 0.1137], ["C", "2i", 0.1186, 0.7027, 0.8349], ["C", "2i", 0.1775, 0.5414, 0.7641], ["C", "2i", 0.3475, 0.1578, 0.615], ["C", "2i", 0.4683, 0.7, 0.374], ["O", "2i", 0.0726, 0.8935, 0.2081], ["O", "2i", 0.0723, 0.306, 0.1734], ["O", "2i", 0.2525, 0.8539, 0.9034], ["O", "2i", 0.3653, 0.5922, 0.2122], ["O", "2i", 0.3799, 0.1646, 0.1404], ["O", "2i", 0.4175, 0.6806, 0.5031]], "relaxed_in": "r²SCAN+rVV10", "starting_structure": "a measured one from the Crystallography Open Database"}, "ground_state": {"method": "r²SCAN+rVV10", "program": "dft", "energy_above_hull_meV_per_atom": 90, "magnetic_order": "none"}, "notes_on_the_results": {"notes": ["Every transition is moved up by 1.85 eV, which makes the least direct gap 4.59 eV, as in HSE06. That is also its band gap, to within 0.02 eV.", "The transition across r²SCAN+rVV10's least direct gap, at the zone-boundary point k = (−0.5, 0.5, 0.5), is weak: its Kane energy 2|p|²/m is 0.02 eV, as a mean over polarisations. No transition at that point up to 3.0 eV higher has a mean Kane energy of 1 eV.", "Some polarisation reaches 1 per μm at 4.59 eV, but from 4.82 to 5.09 eV none does, and only at 6.81 eV do they all. The first polarisation lies at 64° from c and the last at 46° from c, 66° apart. In between, the strongest absorption falls back to 0.03 per μm, at 4.87 eV.", "Up to 12 eV, the mean ε₂, smoothed by 0.1 eV, has 5 peaks, of which the lowest in energy and the most prominent are 0.99 at 5.9 eV, 0.54 at 7.9 eV, 3.5 at 8.9 eV and 2.6 at 10.8 eV.", "Spin–orbit coupling, which is left out, narrows the least direct gap by 0.17 eV, and may move the onsets by as much.", "A weaker band lies below the main absorption, and the onset at 1 per μm may be either's.", "A uranyl group also absorbs light from about 2.5 eV (Skrodzki et al., 2018, Sci. Rep. 8, 11629), by an excitation within the group, which a band gap leaves out.", "The remaining notes are on the crystal's structure and ground state.", "Its volume ends 9% smaller than in the measured structure from which it began. The calculation leaves out thermal and zero-point expansion."]}, "run_times": {"this_property": ["HSE06 single point with band energies (39 atoms, 36 k-points, bands at 9 k-points): 5.8 min on 16 vCPUs (AMD EPYC).", "r²SCAN+rVV10 single point with independent-particle optics (39 atoms, 48 k-points, 171 bands, k·p interpolation between the k-points): 20 s on 16 vCPUs (AMD EPYC).", "r²SCAN+rVV10 single point with independent-particle optics (39 atoms, 48 k-points, 1 k-point for the optics, 66 empty bands): 20 s on 16 vCPUs (AMD EPYC).", "Together these used 1.7 vCPU-hours."]}}